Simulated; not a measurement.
{"title": "Cl* + H* → HCl(g), at two neighbouring rebonded atoms at a step's foot (Si–Cl and Ge–H) on otherwise Cl-covered Si(001)-2×1 with rebonded SB steps", "sort": "recombinative desorption", "process": "epitaxy on Si from the vapour, or its doping, pretreatment or contamination", "equation": "Cl* + H* → HCl(g)", "surface": "Cl-covered Si(001)-2×1 with rebonded SB steps: a strip of the top layer, three dimers long, that repeats every eight surface spacings. The steps cross its dimer rows, and the lower terrace's first atoms are bonded to their edges. Each dangling bond bears Cl, except at the reacting site. The site is two neighbouring rebonded atoms at a step's foot (Si and Ge), of which the first bears Cl and the second H. In the equation, * marks a group on the surface.", "series": [{"series": "recombinative desorption, as the face changes (reaction: Cl* + H* → HCl(g); crystal: Si; cover of the other sites: Cl; site's atoms: Si and Ge)", "what_changes": "the face", "here": "(001)-2×1 with rebonded SB steps, at two neighbouring rebonded atoms at a step's foot (Si–Cl and Ge–H)"}, {"series": "recombinative desorption, as the cover of the other sites changes (reaction: Cl* + H* → HCl(g); crystal: Si; face: (001)-2×1 with rebonded SB steps; at two neighbouring rebonded atoms at a step's foot (Si–Cl and Ge–H))", "what_changes": "the cover of the other sites", "here": "Cl"}, {"series": "recombinative desorption, as the site's atoms change (reaction: Cl* + H* → HCl(g); crystal: Si; face: (001)-2×1 with rebonded SB steps; cover of the other sites: Cl; site: two neighbouring rebonded atoms at a step's foot)", "what_changes": "the site's atoms", "here": "at two neighbouring rebonded atoms at a step's foot (Si–Cl and Ge–H)"}, {"series": "recombinative desorption, as the reaction changes (crystal: Si; face: (001)-2×1 with rebonded SB steps; cover of the other sites: Cl; site: two neighbouring rebonded atoms at a step's foot; site's atoms: Si and Ge)", "what_changes": "the reaction", "here": "Cl* + H* → HCl(g), at two neighbouring rebonded atoms at a step's foot (Si–Cl and Ge–H)"}], "method": {"slab": "The slab has 7 atomic layers, and was built at the bulk's r²SCAN+rVV10 lattice constants. Its lowest two layers are held, as is the underside's ending of H. The top's reconstruction and cover were chosen, and weren't tested against others. For this record DFT relaxed all but the 128 held atoms of the slab's 296 (GeSi₂₀₃H₆₅Cl₂₇), in a periodic cell of 15.37 by 30.75 Å at 90° (4.73 nm²) that is 22.5 Å high.", "dft": "Plane-wave PAW DFT in our DFT code, with a cutoff of 510 eV (around which the plane waves fade out), the single k-point (0.25, 0.25), Gaussian smearing of 0.02 eV and a dipole correction. Each gas is one molecule in a box, at the same cutoff. Structures were converged on r²SCAN+rVV10's own forces, to 0.03 eV/Å unless a doubt says otherwise, by our optimiser, in which a learned potential only chooses the next point. Each energy is then a single point with a search for lower electronic states, magnetic ones included. The values in HSE06-D3(BJ), rev-vdW-DF2 and RPBE are such single points on r²SCAN+rVV10's structures, and not those methods' own minima or saddles. RPBE has no dispersion term, so can put a state that dispersion binds, as it does a large adsorbed molecule, far too high.", "search": "Paths were searched with the potential PET-MAD (PET-MAD-S 1.6, learned from r²SCAN without spin), with D3(BJ) added. From 1 choice of reacting atoms it relaxed 95 poses with the bonds half made, tried to climb from 1 of them to saddles, and drove the bonds from 10 other starts, and found 11 paths, repeats included. 2 of the lowest paths were then tried in DFT. The record gives one that runs downhill from the gas if there is one, and otherwise the lowest, preferring those without side reactions. Each saddle has a negative curvature in DFT, and was followed down on both sides. A lower path, or another reaction altogether, may exist.", "clusters": "A value “on a cluster” is the slab's in HSE06-D3(BJ), plus the named method's less HSE06-D3(BJ)'s on H15ClGeSi8, which is cut from each structure around the reacting atoms, with H on its 14 cut bonds. A gas is its own cluster. Those runs are our DFT code's, all-electron and scalar-relativistic, with the functionals in x2c-TZVPPall with added diffuse functions, and with no counterpoise correction. CCSD(T) is on restricted Hartree–Fock orbitals, with a frozen core and frozen natural orbitals, in x2c-TZVPPall, and MP2 adds the step to x2c-QZVPPall with diffuse functions, without extrapolating. Whatever the cluster leaves out, such as most of a molecule's binding by dispersion, stays the hybrid's. As a test of the cut, the change from r²SCAN+rVV10 to HSE06-D3(BJ) in the barrier differs by 0.03 eV between cluster and slab, or 1% of that value.", "zero_point_terms": "They are harmonic, from the vibrations of 9 atoms at and around the reacting bonds, with all the others held. Each is for r²SCAN+rVV10's own states, and needn't suit a method whose value is between others."}, "known_errors": ["This sort of step missed our check against measurements. Against 6 measured barriers to the desorption of H₂ from Si, Ge and diamond, and of HCl and HBr from Ge, with zero-point terms added and the lowest of our mechanisms for each, r²SCAN+rVV10 was off by 0.33 eV on average (15% of their mean size), and too high in 4. On the same structures the error was 0.34 eV (15%) in HSE06-D3(BJ), 0.43 eV (19%) in rev-vdW-DF2, 0.49 eV (21%) in RPBE. Of 8 differences over 0.3 eV between those cases, r²SCAN+rVV10 had the right sign in 8, and was off by 0.63 eV (39%) on average. Most of the references rest on desorption peaks with an assumed prefactor, and are uncertain by about 15%. The largest misses, on diamond, are each for one mechanism. ", "In 94 random steps of this kind, a second search with two to four times the tries found a path more than 0.1 eV lower, or one with no barrier, in 6, where barriers averaged 1.0 eV. Six slower ones hadn't ended, and neither search can find a mechanism that wasn't among its routes.", "On our structures, mostly of non-metals, VASP's single points repeated 133 of r²SCAN+rVV10's barriers to 0.008 eV on average (1% of their mean size), and 159 reaction energies to 0.012 eV (1%). A finer k-mesh moved such values by under 0.01 eV on average (under 1%), and by 0.17 eV at most.", "Energies are electronic ones, extrapolated to no smearing, with no zero-point, thermal or entropy terms and no spin–orbit coupling. They hold for this slab and coverage, and the slab's size wasn't varied for this case."], "doubts": ["Some of these results are doubtful; see the notes after them."], "reacting_bonds": {"site_and_mechanism": "the two groups join and leave", "bonds_to_form": ["Cl296–H295"], "bonds_to_break": ["Ge24–H295"], "bonds_free_to_break_or_stay": ["Si23–Cl296"]}, "outcome": "One saddle was found on the path. The path's largest rise is from the surface before the step to the products apart.", "values": [{"quantity": "barrier", "definition": "The energy of the saddle less that of the surface before the step.", "eV": {"r²SCAN+rVV10": 2.41, "CCSD(T) on a cluster": 2.47, "HSE06-D3(BJ)": 2.35, "rev-vdW-DF2": 2.07, "RPBE": 2.09, "ωB97M-V on a cluster": 2.44}, "agreement": "The slab's 3 methods with dispersion span 0.34 eV, or 14% of r²SCAN+rVV10's value.", "zero_point_term_to_add_eV": {"r²SCAN+rVV10": -0.04}}, {"quantity": "reverse barrier", "definition": "The energy of the saddle less that of the path's end.", "eV": {"r²SCAN+rVV10": 0.06, "CCSD(T) on a cluster": 0.06, "HSE06-D3(BJ)": 0.06, "rev-vdW-DF2": 0.08, "RPBE": 0.05, "ωB97M-V on a cluster": 0.06}, "agreement": "The slab's 3 methods with dispersion span 0.02 eV.", "zero_point_term_to_add_eV": {"r²SCAN+rVV10": -0.01}}, {"quantity": "largest rise", "definition": "Each method's own largest rise from one state to a later one, between the reactants and the products, among the states that it calculated. In r²SCAN+rVV10 it's from the surface before the step to the products apart.", "eV": {"r²SCAN+rVV10": 2.82, "CCSD(T) on a cluster": null, "HSE06-D3(BJ)": 2.82, "rev-vdW-DF2": 2.69, "RPBE": 2.31, "ωB97M-V on a cluster": null}, "agreement": "The slab's 3 methods with dispersion span 0.13 eV, or 5% of r²SCAN+rVV10's value.", "zero_point_term_to_add_eV": {"r²SCAN+rVV10": -0.07}}, {"quantity": "reaction energy", "definition": "The energy of the products apart less that of the surface before the step. It's negative where the step releases energy. The surface after is the lowest of 3 relaxed forms.", "eV": {"r²SCAN+rVV10": 2.82, "CCSD(T) on a cluster": null, "HSE06-D3(BJ)": 2.82, "rev-vdW-DF2": 2.69, "RPBE": 2.31, "ωB97M-V on a cluster": null}, "agreement": "The slab's 3 methods with dispersion agree on the sign, and span 0.13 eV, or 5% of r²SCAN+rVV10's value. RPBE, without dispersion, has the same sign as r²SCAN+rVV10.", "zero_point_term_to_add_eV": {"r²SCAN+rVV10": -0.07}}, {"quantity": "reaction energy before anything leaves", "definition": "The energy of the path's end less that of the surface before the step.", "eV": {"r²SCAN+rVV10": 2.36, "CCSD(T) on a cluster": 2.41, "HSE06-D3(BJ)": 2.3, "rev-vdW-DF2": 1.98, "RPBE": 2.05, "ωB97M-V on a cluster": 2.38}, "agreement": "The slab's 3 methods with dispersion agree on the sign, and span 0.38 eV, or 16% of r²SCAN+rVV10's value. RPBE, without dispersion, has the same sign as r²SCAN+rVV10.", "zero_point_term_to_add_eV": {"r²SCAN+rVV10": -0.02}}, {"quantity": "desorption energy of what leaves", "definition": "The energy of the products apart less that of the path's end. It includes the surface's relaxation afterwards, and no barrier to it was searched for.", "eV": {"r²SCAN+rVV10": 0.47, "CCSD(T) on a cluster": null, "HSE06-D3(BJ)": 0.53, "rev-vdW-DF2": 0.7, "RPBE": 0.26, "ωB97M-V on a cluster": null}, "agreement": "The slab's 3 methods with dispersion agree on the sign, and span 0.23 eV, or 49% of r²SCAN+rVV10's value. RPBE, without dispersion, has the same sign as r²SCAN+rVV10.", "zero_point_term_to_add_eV": {"r²SCAN+rVV10": -0.04}}], "rate_constants": {"about": "log₁₀ of rates in s⁻¹ over one saddle at one site, by harmonic transition-state theory. Each takes its method's energies, and r²SCAN+rVV10's quantum vibrations of the atoms that the zero-point terms cover, with those under 50 cm⁻¹ raised to that. The spread is that of the methods with dispersion. It isn't the whole error, since tunnelling, other paths, anharmonic motion and the other atoms' entropy are left out. None is given where a barrier is too low for the theory, or from a molecule that the method binds by under 3kT. They haven't been checked against measurements, and aren't rates of growth or etching.", "tables": [{"of": "From the surface before the step over the saddle. The products lie above this saddle, so the whole step can be far slower.", "rates": [{"celsius": 400, "log10_per_second": {"r²SCAN+rVV10": -3.9, "CCSD(T) on a cluster": -4.3, "HSE06-D3(BJ)": -3.4, "rev-vdW-DF2": -1.3, "RPBE": -1.5, "ωB97M-V on a cluster": -4.1}, "spread_in_decades": 3.0}, {"celsius": 600, "log10_per_second": {"r²SCAN+rVV10": 0.3, "CCSD(T) on a cluster": 0.0, "HSE06-D3(BJ)": 0.6, "rev-vdW-DF2": 2.3, "RPBE": 2.1, "ωB97M-V on a cluster": 0.1}, "spread_in_decades": 2.3}, {"celsius": 800, "log10_per_second": {"r²SCAN+rVV10": 2.9, "CCSD(T) on a cluster": 2.6, "HSE06-D3(BJ)": 3.2, "rev-vdW-DF2": 4.6, "RPBE": 4.4, "ωB97M-V on a cluster": 2.8}, "spread_in_decades": 2.0}, {"celsius": 1000, "log10_per_second": {"r²SCAN+rVV10": 4.7, "CCSD(T) on a cluster": 4.5, "HSE06-D3(BJ)": 5.0, "rev-vdW-DF2": 6.1, "RPBE": 6.0, "ωB97M-V on a cluster": 4.6}, "spread_in_decades": 1.6}]}]}, "notes": ["CCSD(T) on a cluster gave no energy for the surface after the step. A closed shell or a doublet on the cluster can't stand for the slab's spin.", "ωB97M-V on a cluster gave no energy for the surface after the step. A closed shell or a doublet on the cluster can't stand for the slab's spin."], "states": {"about": "All of these are r²SCAN+rVV10's, unless a key names another method. An atom's number is its place in the cell, and a bonded neighbour is any atom within about 1.3 times the sum of the covalent radii, which at a saddle can be a mere contact. Energies count from the surface before the step, with any arriving gas far away. An imaginary wavenumber is from DFT's curvature along a direction that the optimiser's model gave, so its size is a lower limit. Stiff vibrations are the harmonic ones above 1300 cm⁻¹, of the atoms around the reacting bonds alone. Bader's charges are left out where their basins were doubtful, and on a slab with covalent bonds between like atoms, where their signs can mislead. Löwdin's are on another scale, and are too positive by the electrons that their orbitals miss, as their mean shows. Atoms' moments are Hirshfeld's. A slab's gap and edges are those of the whole thin slab at its k-points, surface states and underside included, so they aren't the material's own. Those points omit Γ, so they can overstate even the slab's gap, and serve only to compare states. Where a molecule has no bound empty level, its LUMO is a state of its box. The dipole is the whole cell's, and is positive where its positive end is on top.", "in_order": [{"state": "the surface before the step", "is": "a minimum", "energy_eV": 0.0, "lengths_Å": {"Cl296–H295": 3.76, "Ge24–H295": 1.53, "Si23–Cl296": 2.07}, "stiff_vibrations_per_cm": [2091], "bonded_neighbours_Å": {"Si23": "Cl296 2.07, Si55 2.38, Si54 2.39, Si27 2.51", "Ge24": "H295 1.53, Si55 2.42, Si56 2.44, Si28 2.54", "H295": "Ge24 1.53", "Cl296": "Si23 2.07"}, "loewdin_charges_e": {"Si23": 0.4, "Ge24": 0.07, "H295": 0.01, "Cl296": -0.21, "mean of all atoms": 0.04}, "gap_eV": {"r²SCAN+rVV10": 1.31, "HSE06-D3(BJ)": 1.76}, "band_edges_from_the_vacuum_eV": {"r²SCAN+rVV10": {"highest_filled": -6.19, "lowest_empty": -4.87}, "HSE06-D3(BJ)": {"highest_filled": -6.51, "lowest_empty": -4.74}}, "dipole_e_Å": -2.1}, {"state": "the path's start", "is": "a minimum", "energy_eV": 0.0, "lengths_Å": {"Cl296–H295": 3.76, "Ge24–H295": 1.53, "Si23–Cl296": 2.07}}, {"state": "the saddle", "is": "a saddle", "energy_eV": 2.41, "lengths_Å": {"Cl296–H295": 1.29, "Ge24–H295": 3.67, "Si23–Cl296": 2.55}, "angles_deg": {"Ge24–H295–Cl296": 103, "Si23–Cl296–H295": 97}, "imaginary_wavenumber_per_cm": 247, "stiff_vibrations_per_cm": [2815], "bonded_neighbours_Å": {"Si23": "Si55 2.36, Si54 2.37, Si27 2.50, Cl296 2.55", "Ge24": "Si55 2.50, Si56 2.52, Si28 2.68", "H295": "Cl296 1.29", "Cl296": "H295 1.29, Si23 2.55"}, "loewdin_charges_e": {"Si23": 0.26, "Ge24": -0.17, "H295": 0.3, "Cl296": 0.05, "mean of all atoms": 0.04}, "gap_eV": {"r²SCAN+rVV10": 1.09, "HSE06-D3(BJ)": 1.46}, "dipole_e_Å": -1.87}, {"state": "the path's end", "is": "a minimum", "energy_eV": 2.36, "lengths_Å": {"Cl296–H295": 1.32, "Ge24–H295": 4.52, "Si23–Cl296": 2.52}, "stiff_vibrations_per_cm": [2475], "bonded_neighbours_Å": {"Si23": "Si55 2.35, Si54 2.37, Si27 2.52, Cl296 2.52", "Ge24": "Si55 2.50, Si56 2.52, Si28 2.69", "H295": "Cl296 1.32", "Cl296": "H295 1.32, Si23 2.52"}, "loewdin_charges_e": {"Si23": 0.27, "Ge24": -0.14, "H295": 0.27, "Cl296": 0.03, "mean of all atoms": 0.04}, "gap_eV": {"r²SCAN+rVV10": 1.05, "HSE06-D3(BJ)": 1.42}, "dipole_e_Å": -1.89}, {"state": "the surface after the step", "is": "a minimum", "bonded_neighbours_Å": {"Si23": "Si55 2.36, Si54 2.38, Si27 2.50", "Ge24": "Si55 2.43, Si56 2.44, Si28 2.58"}, "loewdin_charges_e": {"Si23": 0.07, "Ge24": 0.01, "mean of all atoms": 0.04}, "moments_muB": {"cell": 0.0, "Si23": -0.58, "Ge24": 0.52}, "gap_eV": {"r²SCAN+rVV10": 1.03, "HSE06-D3(BJ)": 1.36}, "band_edges_from_the_vacuum_eV": {"r²SCAN+rVV10": {"highest_filled": -6.0, "lowest_empty": -4.97}, "HSE06-D3(BJ)": {"highest_filled": -6.24, "lowest_empty": -4.87}}, "dipole_e_Å": -2.05}, {"state": "the leaving gas", "is": "a molecule of HCl", "lengths_Å": {"Cl296–H295": 1.28}, "stiff_vibrations_per_cm": [2974], "bonded_neighbours_Å": {"H295": "Cl296 1.28", "Cl296": "H295 1.28"}, "loewdin_charges_e": {"H295": 0.28, "Cl296": -0.19, "mean of all atoms": 0.05}, "homo_lumo_gap_eV": {"r²SCAN+rVV10": 7.77, "HSE06-D3(BJ)": 8.29}}]}, "structures": {"about": "Positions in Å of the reacting groups and the atoms that hold them, with the vacuum along +z. The slab is periodic in its plane, so two bonded atoms may be printed a cell apart. The minima and saddles are r²SCAN+rVV10's.", "the path's start": "Si23 7.71 10.63 13.73; Ge24 11.51 10.61 13.79; Si27 7.74 13.13 13.58; Si28 11.48 13.15 13.59; Si54 5.76 9.87 12.55; Si55 9.60 9.84 12.51; Si56 13.47 9.87 12.54; H295 11.50 10.10 15.23; Cl296 7.77 9.94 15.68", "the saddle": "Si23 7.76 10.68 13.43; Ge24 11.53 10.46 14.20; Si27 7.75 13.17 13.56; Si28 11.48 13.09 13.65; Si54 5.74 9.85 12.51; Si55 9.77 9.83 12.54; Si56 13.37 9.88 12.59; H295 8.57 8.80 15.60; Cl296 7.75 9.77 15.81", "the path's end": "Si23 7.76 10.63 13.44; Ge24 11.53 10.46 14.21; Si27 7.75 13.15 13.58; Si28 11.48 13.09 13.65; Si54 5.73 9.85 12.51; Si55 9.77 9.82 12.54; Si56 13.37 9.88 12.59; H295 7.73 8.32 15.42; Cl296 7.73 9.60 15.74"}, "notes_on_the_results": {"doubts": ["At the saddle none of the step's own bonds is clearly forming or breaking: each is either well beyond a bond's length or little changed by the unstable mode, in which H295 moves most. So it's either a very loose saddle or that of another motion on the way, such as a group's turning. Values that rest on it are this path's, and a better path may lie lower."]}, "run_times": ["relaxations with the learned potential PET-MAD and D3(BJ) (296 atoms): 47 s on 8 vCPUs (Intel Xeon).", "search for the step's paths with the learned potential PET-MAD and D3(BJ) (296 atoms): 3,344 s on 16 vCPUs (AMD EPYC).", "r²SCAN+rVV10 relaxation in our DFT code, with the learned potential PET-MAD choosing the steps, 4 runs (294 to 296 atoms): 208 to 1,026 s each on 16 vCPUs (AMD EPYC, Intel Xeon).", "a run of our DFT code that needed more memory, 6 runs (294 to 296 atoms): 146 to 820 s each on 16 vCPUs (AMD EPYC, Intel Xeon).", "r²SCAN+rVV10 single point in our DFT code, with a search for lower electronic states, 9 runs (294 to 296 atoms): 289 to 2,813 s each on 32 vCPUs (AMD EPYC 9755, Intel Xeon).", "r²SCAN+rVV10 search for saddles and their ends in our DFT code, with the learned potential PET-MAD choosing the steps (296 atoms): 2,788 s on 32 vCPUs (Intel Xeon).", "r²SCAN+rVV10 relaxation in our DFT code, with the learned potential PET-MAD choosing the steps (294 atoms): 1,273 s on 32 vCPUs (Intel Xeon).", "r²SCAN+rVV10 relaxation of a molecule in our DFT code, with the learned potential PET-MAD choosing the steps (2 atoms): 37 s on 8 vCPUs (Intel Xeon).", "r²SCAN+rVV10 single point of a molecule in our DFT code, with a search for lower electronic states (2 atoms): 31 s on 8 vCPUs (Intel Xeon).", "rev-vdW-DF2 single point of a molecule in our DFT code, with a search for lower electronic states (2 atoms): 23 s on 8 vCPUs (Intel Xeon).", "RPBE single point of a molecule in our DFT code, with a search for lower electronic states (2 atoms): 9 s on 8 vCPUs (Intel Xeon).", "HSE06-D3(BJ) single point of a molecule in our DFT code, with a search for lower electronic states (2 atoms): 22 s on 8 vCPUs (Intel Xeon).", "rev-vdW-DF2 single point in our DFT code, with a search for lower electronic states (296 atoms): 225 s on 32 vCPUs (Intel Xeon).", "RPBE single point in our DFT code, with a search for lower electronic states (296 atoms): 243 s on 16 vCPUs (AMD EPYC).", "HSE06-D3(BJ) single point in our DFT code, with a search for lower electronic states (296 atoms): 1,551 s on 32 vCPUs (Intel Xeon).", "rev-vdW-DF2 single points on 3 structures in our DFT code, with a search for lower electronic states (296 atoms): 541 s on 32 vCPUs (AMD EPYC).", "RPBE single points on 3 structures in our DFT code, with a search for lower electronic states (296 atoms): 881 s on 32 vCPUs (Intel Xeon).", "HSE06-D3(BJ) single points on 3 structures in our DFT code, with a search for lower electronic states (296 atoms): 7,723 s on 32 vCPUs (Intel Xeon).", "r²SCAN+rVV10 force constants by finite differences in our DFT code (294 atoms): 5,744 s on 32 vCPUs (Intel Xeon).", "r²SCAN+rVV10 force constants by finite differences in our DFT code, 3 runs (296 atoms): 2,578 to 5,429 s each on 16 vCPUs (Intel Xeon).", "r²SCAN+rVV10 force constants by finite differences in our DFT code (2 atoms): 44 s on 8 vCPUs (Intel Xeon).", "single points of a molecule or a capped cluster in HSE06-D3(BJ), ωB97M-V, r²SCAN+rVV10, in a triple-zeta basis, in our DFT code, 4 runs (2 to 25 atoms): 7 to 74 s each on 8 vCPUs (Intel Xeon).", "CCSD(T) of a molecule or a capped cluster in a triple-zeta basis, with MP2 in a quadruple-zeta one, in our DFT code, 3 runs (25 atoms): 203 to 300 s each on 32 vCPUs (AMD EPYC, AMD EPYC 9755, Intel Xeon).", "CCSD(T) of a molecule or a capped cluster in a triple-zeta basis, with MP2 in a quadruple-zeta one, in our DFT code (2 atoms): 7 s on 8 vCPUs (Intel Xeon)."]}